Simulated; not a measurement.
{"formula": "NbFe3", "space_group": "R-3m", "property": "electric field gradients and quadrupole couplings", "method": {"name": "r²SCAN", "program": "dft", "known_error": "In our tests on 74 crystals, none a known magnet or with a U, 83 quadrupole couplings lay typically 10% from the measured ones, but small ones can be far off, and in four salts with nearly degenerate d orbitals Fe's Mössbauer splittings were mostly 1.6 to 3 times too large."}, "notes": ["The gradients are for atoms at rest. Vzz is the tensor's principal value of largest size. A coupling is the size of eQVzz/h, for the isotope's tabulated quadrupole moment Q (Stone, IAEA, INDC(NDS)-0833, 2021). A site's number counts its element's sites in the structure's order.", "The gradients are those of the magnetic state, whose order, uneven filling of the orbitals or slight distortion can give a site a gradient or an asymmetry that the structure's symmetry forbids. Where it makes a site's atoms differ, the largest is given. An NQR line leaves out the hyperfine field of that order, which would split it.", "The remaining notes are on the crystal's structure and ground state.", "r²SCAN puts the magnetic metals Cr, Fe and Co too low in energy beside many of their compounds, so one that has been made can seem unstable, most of all where that element is among its competing phases.", "r²SCAN can give a metal moments that are too large, or that the real one lacks, and can choose the wrong order."], "caution": "Some of these results are doubtful; see the notes after them.", "structure": {"cell": {"a": 4.827, "c": 23.726}, "sites": [["Nb", "3a", 0, 0, 0], ["Nb", "6c", 0, 0, 0.1414], ["Fe", "3b", 0, 0, 0.5], ["Fe", "6c", 0, 0, 0.3327], ["Fe", "18h", 0.1654, 0.8346, 0.2485]], "relaxed_in": "r²SCAN", "starting_structure": "a calculated one from the Alexandria database"}, "values": {"sites": {"Nb1": {"Vzz_1e21_V_per_m2": 7.25, "asymmetry": 0.0, "Vzz_axis": "along c", "isotope": "93Nb", "quadrupole_coupling_size_MHz": 56.1, "highest_NQR_line_MHz": 9.35}, "Nb2": {"Vzz_1e21_V_per_m2": 2.88, "asymmetry": 0.0, "Vzz_axis": "along c", "isotope": "93Nb", "quadrupole_coupling_size_MHz": 22.3, "highest_NQR_line_MHz": 3.71}, "Fe1": {"Vzz_1e21_V_per_m2": -6.09, "asymmetry": 0.0}, "Fe2": {"Vzz_1e21_V_per_m2": -5.86, "asymmetry": 0.0}, "Fe3": {"Vzz_1e21_V_per_m2": -4.9, "asymmetry": 0.78}}}, "ground_state": {"method": "r²SCAN", "program": "dft", "energy_above_hull_meV_per_atom": 91, "magnetic_order": "ferrimagnetic"}, "notes_on_the_results": {"notes": ["By Löwdin's projections, Nb1's d orbitals hold 4.31 electrons, and dxy + dx²−y² − (dxz + dyz)/2 − dz² is +0.17, with z along the axis of Vzz; Nb2's d orbitals hold 4.39 electrons, and dxy + dx²−y² − (dxz + dyz)/2 − dz² is +0.04, with z along the axis of Vzz. These counts move charge from anions to cations, so they compare only between sites with like neighbours, and to about 0.03 electron. A positive imbalance makes Vzz more positive, but uneven p orbitals, which aren't counted, often outweigh it.", "At Fe1, Fe2 and Fe3, a coarser mesh of k-points may change the gradient by up to a quarter, or by 0.04 × 10²¹ V/m² where it is small.", "The remaining notes are on the crystal's structure and ground state.", "Another structure of this formula, one from the Materials Project in space group Fm-3m, lies 38 meV per atom below the crystal."]}, "run_times": {"this_property": ["r²SCAN single point with electric field gradients, 2 runs (12 atoms, spin-polarised): 37 s (500 k-points) and 50 s (1,323 k-points) on 16 vCPUs (Intel Xeon).", "r²SCAN single point (12 atoms, 500 k-points, spin-polarised): 37 s on 16 vCPUs (Intel Xeon).", "Together these used 33 vCPU-minutes."]}}